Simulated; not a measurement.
{"material": "TaIr₃ on CdZnTe₂(110)", "family": "metallic compounds on III–V and II–VI semiconductors", "design": {"semiconductor": "CdZnTe2", "face": "(110)", "contact": "TaIr3"}, "name": "TaIr₃ on CdZnTe₂(110)", "semiconductor": "CdZnTe2", "semiconductor_face": "(110)", "contact": "TaIr3", "contact_structure": "relaxed from COD 1538001", "contact_space_group": "Pm-3m", "spin": "none, so any magnetic order is left out", "terminating_element": null, "segregated_element": null, "method": "Periodic cells of alternating semiconductor and contact, each with two interfaces and its own orientation of the contact, which takes the strain. The learned potential PET-MAD chose each cell's endings and arrangement. Our DFT code then relaxed all but the semiconductor's middle in r²SCAN (PAW, 480 eV). A barrier joins r²SCAN's Fermi level to the bulk's HSE06 band edges through the electrostatic potential in that middle, with spin–orbit coupling in the valence edge. It and the interface energy are means of the cell's two interfaces. The interface energy is against the bulk semiconductor and the strained contact, whose strain energy is the learned potential's, at the chemical potentials given, which are in the middle of any range that is left free, and against the pure element for any added atoms. That with no reservoir has each cell at the potentials that favour it least, of those that the two crystals allow with the difference between the two mixed elements held as given. A relaxation has settled once its forces are under 0.12 eV/Å and the next step promises under 0.03 eV, or once they are under 0.35 eV/Å and two steps have gained under 0.03 eV.", "check_against_measurements": {"summary": "This method failed its comparison with measurements on such contacts. Against 47 published barriers of cleanly laid contacts on III–V crystals, nearly all pure metals and two on an antimony-covered face, it was 0.30 eV off (root mean square), and 0.19 eV too low on average. The difference between two contacts on one crystal was 0.22 eV off, which is worse than the 0.17 eV of predicting none, though the difference between two semiconductors under one metal did beat that. These compounds, the ordered alloys and interface energies are unchecked. So these values are this method's, and aren't known to be a real contact's.", "properties": {}}, "notes": ["with one cell, the barrier is that of the arrangement found, and another search could give a different one", "every interface is clean and at 0 K; the search lets the outer 3 to 4 Å of each crystal mix, which for a reactive metal can take up most or all of the contact, as that may be only 11 Å thick", "the search is short and can miss the lowest arrangement, and the barriers have no image lowering or band bending", "the k-mesh is shifted to leave out the zone's centre, so states at a band's very edge aren't sampled; a negative barrier means that the Fermi level lies in the band, and its size is rough", "VASP supplied the band edges' small steps from the k-mesh to the true extrema, and the spin–orbit shift", "the two mixed elements' chemical potentials differ as the energies of formation of CdTe and ZnTe do, or as nearly as the contact allows", "CdZnTe₂ is an ordered crystal, which stands for the alloy with equal parts", "a parent compound's calculated gap is 0.2 to 0.4 eV too narrow, so this crystal's is probably narrower than the real alloy's", "the comparison with measurements above has no II–VI crystal; in a separate one, electron barriers on ZnS, ZnTe and CdTe were nearly 0.4 eV too low"], "electron_barrier_eV": 1.01, "hole_barrier_eV": 0.47, "hse06_band_gap_eV": 1.48, "interface_energy_J_per_m2": 1.81, "interface_energy_with_no_reservoir_J_per_m2": 2.2, "values_are": "means over the cells", "cells_without_a_result": 0, "barrier_standard_error_eV": 0.18, "barrier_standard_error_is": "from the difference between a cell's two interfaces", "chemical_potentials_against_the_elements_eV": {"Cd": -0.56, "Zn": -0.56, "Te": -0.56, "Ta": -1.5, "Ir": -0.5}, "cells": [{"contact_face": "(110)", "contact_strains_percent": [0.2, -0.7], "area_angstrom2": 85.5, "formula": "Cd21Ir55Ta16Te43Zn21", "electron_barrier_eV": 1.01, "hole_barrier_eV": 0.47, "interface_energy_J_per_m2": 1.81, "rough_electron_barriers_at_the_semiconductors_upper_and_lower_faces_from_the_field_in_its_middle_eV": [0.83, 1.18], "k_mesh": [4, 2, 1], "largest_force_eV_per_angstrom": 0.107, "relaxation_settled": true, "thickest_mixed_layer_angstrom": 0.0, "contact_atoms": 71, "contact_atoms_over_3.6_angstrom_from_the_semiconductors": 44, "structure_from_the_learned_potential": {"lattice_angstrom": [[4.468, 6.376, 0.0], [-8.936, 6.376, 0.0], [5.029, -1.332, 43.253]], "species": ["Ir", "Ir", "Ir", "Ir", "Ir", "Ir", "Ir", "Ir", "Ta", "Ta", "Ir", "Ir", "Ir", "Ir", "Ta", "Ta", "Ir", "Ir", "Ir", "Ir", "Ir", "Ir", "Ir", "Cd", "Te", "Te", "Cd", "Cd", "Zn", "Te", "Te", "Te", "Te", "Zn", "Te", "Zn", "Cd", "Te", "Te", "Cd", "Te", "Cd", "Zn", "Te", "Zn", "Te", "Zn", "Te", "Te", "Cd", "Te", "Cd", "Te", "Cd", "Zn", "Te", "Zn", "Te", "Zn", "Te", "Te", "Cd", "Te", "Cd", "Te", "Cd", "Zn", "Te", "Zn", "Te", "Zn", "Te", "Te", "Cd", "Te", "Cd", "Te", "Cd", "Zn", "Te", "Zn", "Te", "Zn", "Te", "Te", "Cd", "Te", "Cd", "Te", "Cd", "Zn", "Zn", "Te", "Zn", "Te", "Te", "Cd", "Te", "Te", "Cd", "Te", "Te", "Zn", "Cd", "Te", "Te", "Zn", "Zn", "Ir", "Ir", "Ir", "Ir", "Ir", "Ir", "Ir", "Ir", "Ta", "Ta", "Ir", "Ir", "Ir", "Ir", "Ta", "Ta", "Ir", "Ir", "Ir", "Ir", "Ir", "Ir", "Ir", "Ir", "Ta", "Ta", "Ta", "Ta", "Ir", "Ir", "Ir", "Ir", "Ir", "Ir", "Ir", "Ir", "Ir", "Ir", "Ir", "Ir", "Ta", "Ta", "Ta", "Ta", "Ir", "Ir", "Ir", "Ir"], "cartesian_positions_angstrom": [[-6.762, 7.442, -19.073], [-0.072, 7.443, -19.068], [-2.302, 9.028, -19.067], [-4.516, 10.625, -19.066], [-0.042, 2.63, -19.049], [-2.3, 4.242, -19.061], [2.186, 5.846, -19.033], [-4.539, 5.852, -19.034], [-0.067, 5.055, -17.701], [-6.776, 5.028, -17.705], [-4.518, 3.434, -17.689], [2.201, 3.445, -17.687], [-2.323, 6.646, -17.687], [-0.05, 0.281, -17.645], [-4.504, 8.262, -17.637], [-2.302, 1.858, -17.593], [-0.151, 2.793, -16.359], [-2.267, 9.006, -16.353], [-2.358, 4.331, -16.343], [-4.502, 10.651, -16.331], [-0.077, 7.401, -16.333], [2.184, 5.795, -16.3], [-4.65, 5.863, -16.278], [-6.913, 7.691, -15.816], [-2.292, 11.141, -14.796], [-0.1, 5.096, -14.793], [-2.265, 1.828, -14.692], [-4.095, 7.93, -14.479], [-0.709, 8.714, -14.268], [3.278, 4.872, -14.057], [-3.582, 4.724, -14.049], [-6.881, 7.959, -12.75], [-2.146, 7.94, -12.205], [0.034, 0.05, -12.143], [2.225, 7.865, -11.954], [-0.014, 6.531, -11.721], [-6.63, 9.386, -10.303], [-4.491, 5.197, -10.167], [-4.459, 11.218, -10.024], [-2.053, 9.713, -9.937], [0.042, 4.755, -9.881], [-2.448, 3.417, -9.832], [-4.487, 6.359, -7.837], [-2.22, 7.847, -7.813], [-8.923, 6.37, -7.83], [-6.714, 7.869, -7.878], [0.006, 6.396, -7.769], [2.232, 7.835, -7.799], [-4.468, 4.912, -5.585], [-2.234, 9.564, -5.585], [-4.468, 11.288, -5.585], [2.234, 3.188, -5.585], [0.0, 4.912, -5.585], [-2.234, 3.188, -5.585], [-4.468, 6.376, -3.351], [-2.234, 7.841, -3.351], [-8.936, 6.376, -3.351], [-6.702, 7.841, -3.351], [0.0, 6.376, -3.351], [2.234, 7.841, -3.351], [-4.468, 4.912, -1.117], [-2.234, 9.564, -1.117], [-4.468, 11.288, -1.117], [2.234, 3.188, -1.117], [0.0, 4.912, -1.117], [-2.234, 3.188, -1.117], [-4.468, 6.376, 1.117], [-2.234, 7.841, 1.117], [-8.936, 6.376, 1.117], [-6.702, 7.841, 1.117], [0.0, 6.376, 1.117], [2.234, 7.841, 1.117], [-4.468, 4.912, 3.351], [-2.234, 9.564, 3.351], [-4.468, 11.288, 3.351], [2.234, 3.188, 3.351], [0.0, 4.912, 3.351], [-2.234, 3.188, 3.351], [-4.468, 6.376, 5.585], [-2.234, 7.841, 5.585], [-8.936, 6.376, 5.585], [-6.702, 7.841, 5.585], [0.0, 6.376, 5.585], [2.234, 7.841, 5.585], [-4.464, 4.891, 7.785], [-2.265, 9.619, 7.754], [-4.479, 11.345, 7.805], [2.338, 3.103, 7.885], [0.017, 4.776, 7.729], [-2.289, 3.09, 7.973], [0.095, 6.652, 9.493], [0.105, 0.17, 9.946], [-2.252, 7.729, 9.894], [-4.654, 6.377, 9.991], [-6.674, 8.023, 10.239], [2.218, 7.812, 10.398], [-1.989, 9.774, 11.698], [-4.012, 4.689, 11.953], [-4.258, 11.405, 12.123], [1.469, 7.975, 13.42], [-0.27, 5.505, 13.519], [-5.202, 8.072, 13.708], [-6.86, 5.81, 13.898], [2.853, 5.224, 14.312], [0.473, 1.976, 14.419], [-1.75, 8.653, 14.508], [-4.223, 5.378, 14.514], [-1.99, 3.818, 14.741], [-1.716, 1.371, 15.888], [-1.685, 6.142, 15.886], [-3.998, 2.881, 15.924], [-6.205, 9.216, 15.936], [0.51, 4.501, 15.94], [-6.238, 4.518, 15.988], [-3.95, 7.693, 15.992], [-8.398, 6.126, 15.993], [2.739, 5.301, 17.23], [-3.966, 5.305, 17.238], [0.525, 6.884, 17.276], [-3.981, 10.092, 17.313], [-6.168, 6.88, 17.344], [-1.734, 3.718, 17.338], [0.514, 2.107, 17.331], [-1.742, 8.503, 17.379], [-1.728, 6.096, 18.665], [0.509, 4.506, 18.666], [-1.727, 1.317, 18.665], [-6.198, 9.295, 18.682], [-3.951, 2.907, 18.682], [-3.966, 7.69, 18.702], [-6.195, 4.508, 18.714], [-8.419, 6.088, 18.715], [0.511, 6.892, 20.013], [-3.965, 10.082, 20.036], [-1.724, 3.711, 20.047], [-6.192, 6.901, 20.055], [-1.724, 8.488, 20.072], [2.737, 5.303, 20.044], [-3.955, 5.303, 20.05], [0.506, 2.117, 20.06], [-3.958, 2.908, 21.429], [-8.43, 6.099, 21.441], [-1.717, 6.097, 21.443], [-6.193, 9.286, 21.443], [-1.728, 1.315, 21.428], [-6.19, 4.503, 21.453], [0.51, 4.504, 21.443], [-3.955, 7.692, 21.461], [2.735, 5.292, 22.84], [-1.723, 8.496, 22.863], [0.513, 2.12, 22.849], [-3.96, 5.305, 22.853], [0.508, 6.902, 22.831], [-3.955, 10.091, 22.826], [-1.726, 3.707, 22.818], [-6.2, 6.894, 22.846]]}, "structure_relaxed_in_r2scan": {"lattice_angstrom": [[4.468, 6.376, 0.0], [-8.936, 6.376, 0.0], [5.029, -1.327, 43.239]], "species": ["Ir", "Ir", "Ir", "Ir", "Ir", "Ir", "Ir", "Ir", "Ta", "Ta", "Ir", "Ir", "Ir", "Ir", "Ta", "Ta", "Ir", "Ir", "Ir", "Ir", "Ir", "Ir", "Ir", "Cd", "Te", "Te", "Cd", "Cd", "Zn", "Te", "Te", "Te", "Te", "Zn", "Te", "Zn", "Cd", "Te", "Te", "Cd", "Te", "Cd", "Zn", "Te", "Zn", "Te", "Zn", "Te", "Te", "Cd", "Te", "Cd", "Te", "Cd", "Zn", "Te", "Zn", "Te", "Zn", "Te", "Te", "Cd", "Te", "Cd", "Te", "Cd", "Zn", "Te", "Zn", "Te", "Zn", "Te", "Te", "Cd", "Te", "Cd", "Te", "Cd", "Zn", "Te", "Zn", "Te", "Zn", "Te", "Te", "Cd", "Te", "Cd", "Te", "Cd", "Zn", "Zn", "Te", "Zn", "Te", "Te", "Cd", "Te", "Te", "Cd", "Te", "Te", "Zn", "Cd", "Te", "Te", "Zn", "Zn", "Ir", "Ir", "Ir", "Ir", "Ir", "Ir", "Ir", "Ir", "Ta", "Ta", "Ir", "Ir", "Ir", "Ir", "Ta", "Ta", "Ir", "Ir", "Ir", "Ir", "Ir", "Ir", "Ir", "Ir", "Ta", "Ta", "Ta", "Ta", "Ir", "Ir", "Ir", "Ir", "Ir", "Ir", "Ir", "Ir", "Ir", "Ir", "Ir", "Ir", "Ta", "Ta", "Ta", "Ta", "Ir", "Ir", "Ir", "Ir"], "cartesian_positions_angstrom": [[-6.758, 7.425, -19.073], [-0.076, 7.428, -19.094], [-2.3, 9.026, -19.076], [-4.518, 10.62, -19.059], [-0.039, 2.628, -19.053], [-2.292, 4.233, -19.053], [2.176, 5.833, -19.037], [-4.542, 5.842, -19.037], [-0.052, 5.055, -17.714], [-6.772, 5.013, -17.726], [-4.515, 3.418, -17.706], [2.191, 3.445, -17.692], [-2.327, 6.642, -17.696], [-0.07, 0.281, -17.686], [-4.498, 8.257, -17.653], [-2.314, 1.845, -17.605], [-0.137, 2.752, -16.368], [-2.25, 8.994, -16.379], [-2.324, 4.309, -16.323], [-4.486, 10.627, -16.3], [-0.079, 7.402, -16.34], [2.19, 5.806, -16.284], [-4.631, 5.852, -16.287], [-6.897, 7.651, -15.87], [-2.27, 11.121, -14.832], [-0.103, 5.105, -14.841], [-2.298, 1.837, -14.705], [-4.148, 7.964, -14.482], [-0.678, 8.734, -14.26], [3.289, 4.876, -14.044], [-3.565, 4.762, -14.043], [-6.884, 7.946, -12.75], [-2.142, 7.98, -12.231], [0.03, 0.029, -12.147], [2.231, 7.883, -11.962], [-0.014, 6.595, -11.652], [-6.636, 9.381, -10.304], [-4.5, 5.204, -10.173], [-4.47, 11.215, -10.017], [-2.063, 9.726, -9.934], [0.04, 4.76, -9.876], [-2.449, 3.433, -9.83], [-4.493, 6.352, -7.837], [-2.228, 7.851, -7.82], [-8.928, 6.374, -7.826], [-6.717, 7.868, -7.877], [0.003, 6.407, -7.764], [2.232, 7.846, -7.806], [-4.468, 4.912, -5.585], [-2.234, 9.564, -5.585], [-4.468, 11.288, -5.585], [2.234, 3.188, -5.585], [0.0, 4.912, -5.585], [-2.234, 3.188, -5.585], [-4.468, 6.376, -3.351], [-2.234, 7.841, -3.351], [-8.936, 6.376, -3.351], [-6.702, 7.841, -3.351], [0.0, 6.376, -3.351], [2.234, 7.841, -3.351], [-4.468, 4.912, -1.117], [-2.234, 9.564, -1.117], [-4.468, 11.288, -1.117], [2.234, 3.188, -1.117], [0.0, 4.912, -1.117], [-2.234, 3.188, -1.117], [-4.468, 6.376, 1.117], [-2.234, 7.841, 1.117], [-8.936, 6.376, 1.117], [-6.702, 7.841, 1.117], [0.0, 6.376, 1.117], [2.234, 7.841, 1.117], [-4.468, 4.912, 3.351], [-2.234, 9.564, 3.351], [-4.468, 11.288, 3.351], [2.234, 3.188, 3.351], [0.0, 4.912, 3.351], [-2.234, 3.188, 3.351], [-4.468, 6.376, 5.585], [-2.234, 7.841, 5.585], [-8.936, 6.376, 5.585], [-6.702, 7.841, 5.585], [0.0, 6.376, 5.585], [2.234, 7.841, 5.585], [-4.474, 4.9, 7.794], [-2.265, 9.609, 7.765], [-4.476, 11.34, 7.801], [2.33, 3.108, 7.871], [0.007, 4.778, 7.728], [-2.3, 3.094, 7.967], [0.101, 6.652, 9.491], [0.106, 0.179, 9.932], [-2.257, 7.715, 9.9], [-4.697, 6.401, 9.991], [-6.7, 8.061, 10.234], [2.216, 7.824, 10.383], [-2.007, 9.755, 11.705], [-4.055, 4.707, 11.936], [-4.235, 11.42, 12.108], [1.422, 7.965, 13.447], [-0.303, 5.5, 13.533], [-5.189, 8.089, 13.7], [-6.851, 5.826, 13.899], [2.861, 5.196, 14.326], [0.483, 1.962, 14.467], [-1.742, 8.651, 14.536], [-4.204, 5.378, 14.508], [-1.981, 3.789, 14.746], [-1.701, 1.337, 15.911], [-1.667, 6.143, 15.856], [-3.996, 2.891, 15.94], [-6.194, 9.218, 15.923], [0.516, 4.487, 15.936], [-6.221, 4.513, 16.004], [-3.946, 7.681, 15.978], [-8.393, 6.118, 16.006], [2.745, 5.29, 17.262], [-3.962, 5.302, 17.254], [0.531, 6.877, 17.3], [-3.985, 10.094, 17.333], [-6.16, 6.873, 17.355], [-1.74, 3.722, 17.357], [0.52, 2.098, 17.349], [-1.729, 8.492, 17.393], [-1.725, 6.093, 18.678], [0.514, 4.499, 18.673], [-1.72, 1.315, 18.679], [-6.199, 9.279, 18.695], [-3.957, 2.909, 18.688], [-3.955, 7.682, 18.708], [-6.189, 4.495, 18.73], [-8.428, 6.096, 18.723], [0.509, 6.891, 20.013], [-3.958, 10.074, 20.026], [-1.721, 3.706, 20.045], [-6.191, 6.895, 20.05], [-1.723, 8.482, 20.071], [2.742, 5.296, 20.046], [-3.962, 5.301, 20.056], [0.516, 2.11, 20.06], [-3.956, 2.904, 21.431], [-8.432, 6.095, 21.44], [-1.72, 6.094, 21.434], [-6.192, 9.286, 21.444], [-1.731, 1.312, 21.426], [-6.192, 4.505, 21.446], [0.51, 4.503, 21.432], [-3.956, 7.69, 21.459], [2.732, 5.284, 22.841], [-1.724, 8.49, 22.861], [0.518, 2.121, 22.839], [-3.957, 5.3, 22.843], [0.507, 6.9, 22.826], [-3.958, 10.085, 22.816], [-1.727, 3.703, 22.813], [-6.194, 6.889, 22.84]]}}], "notes_on_the_results": {"notes": ["the search could add or remove atoms at the chemical potentials given, as if from a reservoir, and the interface energy includes what that gained; had the two crystals been their only source, with pure elements left over or the alloy's proportions shifted, the same cells would give 2.20 J/m², or less if those elements reacted in turn"]}, "run_times": ["structure search with the learned potential PET-MAD, 3 runs (104 to 160 atoms): 573 to 902 s each on 16 vCPUs (AMD EPYC, Intel Xeon).", "r²SCAN relaxation in our DFT code (156 atoms): 323 s on 16 vCPUs (Intel Xeon).", "r²SCAN single point in our DFT code (156 atoms): 431 s on 60 vCPUs (Intel Xeon)."]}